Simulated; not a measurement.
{"formula": "Ba8As4OF2", "space_group": "I4/mmm", "property": "relaxed structure and formation energy", "method": {"name": "r²SCAN+rVV10", "program": "dft", "known_error": "On compounds with a large volume per atom in our tests, it missed measured formation enthalpies by 0.06 eV per atom and volumes by 1.7% on average. Its competing phases and elements may have used any of our builds. Put on one zero, their energies agreed within 0.13 meV per atom in nine of ten, but about one magnetic run in fifty ended in another state."}, "notes": ["A learned potential took the relaxation's first steps, and DFT finished it. No distortion of lower symmetry was looked for, except any that an order of spins or orbitals brings, so the crystal may be unstable against one.", "The hull is built from a list of measured and predicted phases of these elements, in the same method. Most of those were relaxed by a learned potential and then loosely by DFT, which in a few left the potential's cell as it was.", "A label such as Ba1 counts that element's sites, in the structure's order.", "The formation energy is relative to bcc Ba, grey As, O₂ molecules and F₂ molecules.", "Our list of phases has no other structure of this formula, so none was compared."], "caution": "Some of these results are doubtful; see the notes after them.", "values": {"formation_energy_eV_per_atom": -2.108, "energy_above_hull_meV_per_atom": 30, "cohesive_energy_eV_per_atom": 4.42, "band_gap_eV": 0.71, "gap_is_direct": true, "least_direct_gap_eV": 0.71, "density_g_per_cm3": 5.2, "volume_Å3_per_atom": 30.92, "magnetic_order": "none", "dimensions_of_bonding": 3, "is_polar": false, "nearest_neighbours_Å": {"Ba–O": 2.54, "Ba–F": 2.58, "Ba–As": 3.25}, "neighbours": {"Ba1": "2 O at 2.54 Å (180° apart) and 4 As at 3.46 Å [BaO₂As₄ octahedron, angles 86 to 94°]", "Ba2": "4 F at 2.67 Å, 4 Ba at 3.59 Å and 4 As at 3.61 Å [distorted BaF₄As₄ triangular dodecahedron]", "Ba3": "1 O at 3.08 Å and 5 As (1 at 3.36 and 4 at 3.66 Å) [BaOAs₅ octahedron, angles 79 to 101°]", "Ba4": "1 F at 2.58 Å and 5 As (1 at 3.25 and 4 at 3.69 Å) [BaFAs₅ octahedron, uneven bonds, angles 77 to 103°]", "As1": "9 Ba (1 at 3.36, 4 at 3.61 and 4 at 3.69 Å)", "As2": "9 Ba (1 at 3.25, 4 at 3.46 and 4 at 3.66 Å)", "O": "6 Ba (4 at 2.54 and 2 at 3.08 Å)", "F": "5 Ba (1 at 2.58 and 4 at 2.67 Å)"}, "lowest_mixture_of_other_formulas": [{"formula": "Ba4As2O", "space_group": "I4mm", "share_of_atoms": 0.467, "formation_energy_eV_per_atom": -1.807, "structure_is_by_analogy": true}, {"formula": "Ba3As2", "space_group": "I-42d", "share_of_atoms": 0.333, "formation_energy_eV_per_atom": -1.353, "structure_is_by_analogy": true}, {"formula": "BaF2", "space_group": "Fm-3m", "share_of_atoms": 0.2, "formation_energy_eV_per_atom": -4.222, "structure_is_from": "the Materials Project"}], "energy_above_that_mixture_meV_per_atom": 30}, "structure": {"cell": {"a": 5.076, "c": 36}, "sites": [["Ba", "4c", 0, 0.5, 0], ["Ba", "4d", 0, 0.5, 0.25], ["Ba", "4e", 0, 0, 0.0855], ["Ba", "4e", 0, 0, 0.3444], ["As", "4e", 0, 0, 0.1788], ["As", "4e", 0, 0, 0.4347], ["O", "2a", 0, 0, 0], ["F", "4e", 0, 0, 0.2729]], "relaxed_in": "r²SCAN+rVV10", "before_relaxation": {"source": "a calculated one from the Open Quantum Materials Database", "space_group": "I4/mmm", "cell": {"a": 5.131, "c": 36.185}, "sites": [["Ba", "4c", 0, 0.5, 0], ["Ba", "4d", 0, 0.5, 0.25], ["Ba", "4e", 0, 0, 0.0862], ["Ba", "4e", 0, 0, 0.3447], ["As", "4e", 0, 0, 0.1786], ["As", "4e", 0, 0, 0.4346], ["O", "2a", 0, 0, 0], ["F", "4e", 0, 0, 0.2726]]}}, "notes_on_the_results": {"notes": ["Through its 4 to 5 As, 0 to 2 O and 0 to 4 F, each Ba shares faces with 4 to 8 Ba, edges with 2 to 8 Ba, and corners with 12 to 17 Ba.", "No moments survive from a start with parallel spins.", "The band gap is direct, at the zone-boundary point k = (0, 0, 1). The conduction bands are as low at Γ, to within 0.01 eV. Here k is in the reciprocal axes of the conventional cell.", "At its size, the gap in r²SCAN+rVV10 is typically 20 to 40% too narrow, by our tests, and can be under half the real one."]}, "run_times": {"relaxation_and_ground_state": ["The learned potential PET-MAD, first guess at the structure, which DFT may not use (15 atoms): 11 s on 4 vCPUs (Intel Xeon).", "r²SCAN+rVV10 single point, 2 runs (15 atoms): 17 s (25 k-points, spin-polarised) and 17 s (81 k-points) on 4 vCPUs (AMD EPYC).", "r²SCAN+rVV10 relaxation (15 atoms, 49 k-points, 5 steps): 10 s on 16 vCPUs (AMD EPYC).", "r²SCAN+rVV10 single point with band energies (15 atoms, 49 k-points, bands at 44 k-points): 15 s on 16 vCPUs (AMD EPYC).", "r²SCAN+rVV10 single point with band energies (15 atoms, 49 k-points, bands at 6 k-points): 15 s on 4 vCPUs (AMD EPYC).", "Together these used 11 vCPU-minutes."]}}